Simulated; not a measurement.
{"material": "VPd₂ on CdTe(001)", "family": "metallic compounds on III–V and II–VI semiconductors", "design": {"semiconductor": "CdTe", "face": "(001)", "contact": "VPd2"}, "name": "VPd₂ on CdTe(001)", "semiconductor": "CdTe", "semiconductor_face": "(001)", "contact": "VPd2", "contact_structure": "relaxed from COD 1523676", "contact_space_group": "Immm", "spin": "none, so any magnetic order is left out", "terminating_element": null, "segregated_element": null, "method": "Periodic cells of alternating semiconductor and contact, each with two interfaces and its own orientation of the contact, which takes the strain. The learned potential PET-MAD chose each cell's endings and arrangement. Our DFT code then relaxed all but the semiconductor's middle in r²SCAN (PAW, 480 eV). A barrier joins r²SCAN's Fermi level to the bulk's HSE06 band edges through the electrostatic potential in that middle, with spin–orbit coupling in the valence edge. It and the interface energy are means of the cell's two interfaces. The interface energy is against the bulk semiconductor and the strained contact, whose strain energy is the learned potential's, at the chemical potentials given, which are in the middle of any range that is left free, and against the pure element for any added atoms. That with no reservoir has each cell at the potentials that favour it least, of those that the two crystals allow. A relaxation has settled once its forces are under 0.12 eV/Å and the next step promises under 0.03 eV, or once they are under 0.35 eV/Å and two steps have gained under 0.03 eV.", "check_against_measurements": {"summary": "This method failed its comparison with measurements on such contacts. Against 47 published barriers of cleanly laid contacts on III–V crystals, nearly all pure metals and two on an antimony-covered face, it was 0.30 eV off (root mean square), and 0.19 eV too low on average. The difference between two contacts on one crystal was 0.22 eV off, which is worse than the 0.17 eV of predicting none, though the difference between two semiconductors under one metal did beat that. These compounds, the ordered alloys and interface energies are unchecked. So these values are this method's, and aren't known to be a real contact's.", "properties": {}}, "notes": ["every interface is clean and at 0 K; the search lets the outer 3 to 4 Å of each crystal mix, which for a reactive metal can take up most or all of the contact, as that may be only 11 Å thick", "the search is short and can miss the lowest arrangement, and the barriers have no image lowering or band bending", "the k-mesh is shifted to leave out the zone's centre, so states at a band's very edge aren't sampled; a negative barrier means that the Fermi level lies in the band, and its size is rough", "VASP supplied the band edges' small steps from the k-mesh to the true extrema, and the spin–orbit shift", "the comparison with measurements above has no II–VI crystal; in a separate one, electron barriers on ZnS, ZnTe and CdTe were nearly 0.4 eV too low"], "electron_barrier_eV": 0.37, "hole_barrier_eV": 0.87, "hse06_band_gap_eV": 1.24, "interface_energy_J_per_m2": 0.59, "interface_energy_with_no_reservoir_J_per_m2": 0.99, "values_are": "means over the cells", "cells_without_a_result": 0, "barrier_standard_error_eV": 0.08, "barrier_standard_error_is": "from the 0.14 eV by which such a contact's cells usually scatter", "chemical_potentials_against_the_elements_eV": {"Cd": -0.57, "Te": -0.57, "V": -0.42, "Pd": -0.21}, "cells": [{"contact_face": "(101)", "contact_strains_percent": [6.7, -1.6], "area_angstrom2": 86.1, "formula": "Cd27Pd50Te30V20", "electron_barrier_eV": 0.45, "hole_barrier_eV": 0.8, "interface_energy_J_per_m2": 0.49, "rough_electron_barriers_at_the_semiconductors_upper_and_lower_faces_from_the_field_in_its_middle_eV": [0.32, 0.57], "k_mesh": [4, 4, 1], "largest_force_eV_per_angstrom": 0.06, "relaxation_settled": true, "thickest_mixed_layer_angstrom": 0.0, "contact_atoms": 70, "contact_atoms_over_3.6_angstrom_from_the_semiconductors": 40, "structure_from_the_learned_potential": {"lattice_angstrom": [[-9.278, 0.0, 0.0], [-4.639, -9.278, 0.0], [2.452, -0.483, 34.341]], "species": ["Pd", "Pd", "Pd", "Pd", "Pd", "V", "V", "V", "V", "V", "Pd", "Pd", "Pd", "Pd", "Pd", "Pd", "Pd", "Pd", "Pd", "Pd", "Te", "Te", "Te", "Te", "Te", "Cd", "Cd", "Cd", "Te", "Te", "Te", "Te", "Cd", "Cd", "Cd", "Cd", "Te", "Te", "Te", "Te", "Cd", "Cd", "Cd", "Cd", "Te", "Te", "Te", "Te", "Cd", "Cd", "Cd", "Cd", "Te", "Te", "Te", "Te", "Cd", "Cd", "Cd", "Cd", "Te", "Te", "Te", "Te", "Cd", "Cd", "Cd", "Cd", "Te", "Te", "Te", "Te", "Cd", "Cd", "Cd", "Cd", "Te", "Pd", "Pd", "Pd", "Pd", "Pd", "Pd", "Pd", "Pd", "Pd", "Pd", "V", "V", "V", "V", "V", "Pd", "Pd", "Pd", "Pd", "Pd", "Pd", "Pd", "Pd", "Pd", "Pd", "V", "V", "V", "V", "V", "Pd", "Pd", "Pd", "Pd", "Pd", "Pd", "Pd", "Pd", "Pd", "Pd", "V", "V", "V", "V", "V", "Pd", "Pd", "Pd", "Pd", "Pd"], "cartesian_positions_angstrom": [[-4.998, -9.263, -14.892], [-4.986, -5.515, -14.851], [-4.969, -1.812, -14.852], [-9.623, -3.729, -14.847], [-9.607, -7.437, -14.849], [-3.222, -3.685, -14.102], [-7.864, -5.563, -14.106], [-12.521, -7.396, -14.092], [-7.879, -1.854, -14.086], [-7.824, -9.263, -14.084], [-5.912, -7.38, -13.123], [-1.266, -1.864, -13.118], [-10.603, -5.631, -13.089], [-5.962, -3.612, -13.085], [-10.561, -9.263, -13.01], [-13.309, -9.259, -12.321], [-3.942, -1.753, -12.241], [-8.585, -7.488, -12.238], [-4.077, -5.447, -12.204], [-8.715, -3.806, -12.2], [-11.682, -7.392, -11.392], [-7.051, -1.856, -11.389], [-2.21, -3.705, -11.382], [-6.843, -5.542, -11.381], [-6.612, -9.261, -11.35], [-4.704, 0.002, -10.034], [-4.507, -4.691, -9.424], [-9.148, -4.579, -9.422], [-4.639, -2.213, -8.155], [-9.274, -7.06, -8.156], [-4.625, -7.2, -8.281], [-9.27, -2.071, -8.278], [-7.06, -2.318, -6.55], [-2.21, -2.317, -6.557], [-6.842, -6.963, -6.558], [-11.694, -6.961, -6.551], [-6.959, 0.0, -4.92], [-2.32, 0.0, -4.92], [-6.959, -4.639, -4.92], [-11.598, -4.639, -4.92], [-4.639, -4.639, -3.28], [-9.278, -4.639, -3.28], [0.0, 0.0, -3.28], [-4.639, 0.0, -3.28], [-4.639, -2.32, -1.64], [-9.278, -2.32, -1.64], [-4.639, -6.959, -1.64], [-9.278, -6.959, -1.64], [-11.598, -6.959, 0.0], [-6.959, -6.959, 0.0], [-6.959, -2.32, 0.0], [-2.32, -2.32, 0.0], [-11.598, -4.639, 1.64], [-6.959, -4.639, 1.64], [-6.959, 0.0, 1.64], [-2.32, 0.0, 1.64], [-9.278, -9.278, 3.28], [-4.639, -9.278, 3.28], [-4.639, -4.639, 3.28], [-9.278, -4.639, 3.28], [-9.278, -6.959, 4.92], [-4.639, -6.959, 4.92], [-4.639, -2.32, 4.92], [-9.278, -2.32, 4.92], [-2.293, -2.321, 6.61], [-6.981, -2.316, 6.592], [-11.6, -6.929, 6.508], [-6.962, -6.983, 6.509], [-11.613, -9.227, 8.202], [-6.972, -4.684, 8.201], [-6.881, -9.18, 8.274], [-11.522, -4.737, 8.274], [-4.668, -0.453, 9.875], [-4.666, -4.176, 9.876], [-9.326, -6.04, 9.883], [-4.685, -7.873, 9.881], [-9.233, -2.317, 10.208], [-12.066, -6.051, 10.915], [-7.427, -7.861, 10.911], [-7.415, -0.404, 10.928], [-7.415, -4.229, 10.924], [-2.803, -2.317, 10.976], [-5.437, -2.314, 11.78], [-10.07, -7.866, 11.818], [-5.434, -6.044, 11.812], [-10.119, -4.206, 11.84], [-0.843, -0.426, 11.836], [-3.592, -0.457, 12.68], [-3.592, -4.179, 12.681], [-8.2, -6.05, 12.71], [-12.841, -7.866, 12.707], [-8.187, -2.32, 12.737], [-6.449, -0.462, 13.517], [-6.451, -4.172, 13.512], [-11.105, -6.024, 13.533], [-6.466, -7.888, 13.53], [-1.811, -2.318, 13.559], [-9.057, -0.463, 14.354], [-4.436, -2.317, 14.338], [-9.054, -4.176, 14.362], [-4.433, -6.031, 14.35], [-9.07, -7.886, 14.358], [-2.64, -0.464, 15.231], [-7.252, -2.324, 15.267], [-2.644, -4.176, 15.231], [-7.279, -6.026, 15.238], [-11.915, -7.895, 15.239], [-5.487, -0.46, 16.105], [-10.129, -2.32, 16.103], [-5.488, -4.18, 16.092], [-10.136, -6.028, 16.098], [-5.498, -7.884, 16.093], [-8.137, -0.462, 16.904], [-3.497, -2.313, 16.915], [-8.13, -4.187, 16.923], [-3.495, -6.026, 16.914], [-8.134, -7.894, 16.923], [-1.704, -0.467, 17.761], [-6.366, -2.331, 17.752], [-10.993, -4.168, 17.77], [-6.35, -6.044, 17.774], [-11.004, -7.881, 17.761], [-4.553, -0.469, 18.703], [-9.174, -2.323, 18.668], [-4.553, -4.169, 18.673], [-9.194, -6.039, 18.674], [-4.537, -7.885, 18.663]]}, "structure_relaxed_in_r2scan": {"lattice_angstrom": [[-9.278, 0.0, 0.0], [-4.639, -9.278, 0.0], [2.456, -0.477, 34.332]], "species": ["Pd", "Pd", "Pd", "Pd", "Pd", "V", "V", "V", "V", "V", "Pd", "Pd", "Pd", "Pd", "Pd", "Pd", "Pd", "Pd", "Pd", "Pd", "Te", "Te", "Te", "Te", "Te", "Cd", "Cd", "Cd", "Te", "Te", "Te", "Te", "Cd", "Cd", "Cd", "Cd", "Te", "Te", "Te", "Te", "Cd", "Cd", "Cd", "Cd", "Te", "Te", "Te", "Te", "Cd", "Cd", "Cd", "Cd", "Te", "Te", "Te", "Te", "Cd", "Cd", "Cd", "Cd", "Te", "Te", "Te", "Te", "Cd", "Cd", "Cd", "Cd", "Te", "Te", "Te", "Te", "Cd", "Cd", "Cd", "Cd", "Te", "Pd", "Pd", "Pd", "Pd", "Pd", "Pd", "Pd", "Pd", "Pd", "Pd", "V", "V", "V", "V", "V", "Pd", "Pd", "Pd", "Pd", "Pd", "Pd", "Pd", "Pd", "Pd", "Pd", "V", "V", "V", "V", "V", "Pd", "Pd", "Pd", "Pd", "Pd", "Pd", "Pd", "Pd", "Pd", "Pd", "V", "V", "V", "V", "V", "Pd", "Pd", "Pd", "Pd", "Pd"], "cartesian_positions_angstrom": [[-5.01, -9.261, -14.902], [-4.998, -5.523, -14.868], [-4.977, -1.827, -14.868], [-9.63, -3.718, -14.863], [-9.612, -7.419, -14.873], [-3.225, -3.682, -14.119], [-7.862, -5.562, -14.13], [-12.512, -7.396, -14.134], [-7.868, -1.849, -14.122], [-7.833, -9.26, -14.14], [-5.927, -7.383, -13.137], [-1.284, -1.86, -13.132], [-10.579, -5.608, -13.094], [-5.942, -3.643, -13.095], [-10.592, -9.252, -13.111], [-13.314, -9.258, -12.316], [-4.003, -1.736, -12.23], [-8.638, -7.519, -12.228], [-4.075, -5.501, -12.229], [-8.71, -3.753, -12.224], [-11.596, -7.413, -11.432], [-6.954, -1.831, -11.442], [-2.24, -3.716, -11.419], [-6.887, -5.544, -11.41], [-6.666, -9.27, -11.406], [-4.657, 0.005, -9.936], [-4.517, -4.719, -9.468], [-9.154, -4.555, -9.466], [-4.636, -2.255, -8.131], [-9.274, -7.018, -8.128], [-4.626, -7.202, -8.264], [-9.266, -2.073, -8.262], [-7.064, -2.322, -6.551], [-2.201, -2.325, -6.558], [-6.838, -6.953, -6.558], [-11.703, -6.956, -6.551], [-6.959, 0.0, -4.92], [-2.32, 0.0, -4.92], [-6.959, -4.639, -4.92], [-11.598, -4.639, -4.92], [-4.639, -4.639, -3.28], [-9.278, -4.639, -3.28], [0.0, 0.0, -3.28], [-4.639, 0.0, -3.28], [-4.639, -2.32, -1.64], [-9.278, -2.32, -1.64], [-4.639, -6.959, -1.64], [-9.278, -6.959, -1.64], [-11.598, -6.959, 0.0], [-6.959, -6.959, 0.0], [-6.959, -2.32, 0.0], [-2.32, -2.32, 0.0], [-11.598, -4.639, 1.64], [-6.959, -4.639, 1.64], [-6.959, 0.0, 1.64], [-2.32, 0.0, 1.64], [-9.278, -9.278, 3.28], [-4.639, -9.278, 3.28], [-4.639, -4.639, 3.28], [-9.278, -4.639, 3.28], [-9.278, -6.959, 4.92], [-4.639, -6.959, 4.92], [-4.639, -2.32, 4.92], [-9.278, -2.32, 4.92], [-2.295, -2.322, 6.608], [-6.995, -2.323, 6.595], [-11.603, -6.921, 6.517], [-6.964, -7.002, 6.518], [-11.641, -9.228, 8.185], [-6.996, -4.697, 8.188], [-6.906, -9.196, 8.28], [-11.542, -4.727, 8.274], [-4.696, -0.451, 9.893], [-4.687, -4.189, 9.891], [-9.321, -6.032, 9.898], [-4.675, -7.885, 9.892], [-9.257, -2.323, 10.242], [-12.056, -6.034, 10.921], [-7.419, -7.894, 10.916], [-7.39, -0.428, 10.948], [-7.391, -4.214, 10.946], [-2.786, -2.315, 10.963], [-5.396, -2.325, 11.815], [-10.066, -7.853, 11.828], [-5.427, -6.069, 11.821], [-10.11, -4.197, 11.863], [-0.824, -0.436, 11.861], [-3.583, -0.426, 12.681], [-3.578, -4.204, 12.675], [-8.177, -6.051, 12.684], [-12.806, -7.861, 12.689], [-8.164, -2.321, 12.749], [-6.432, -0.459, 13.531], [-6.434, -4.185, 13.53], [-11.085, -6.024, 13.554], [-6.454, -7.882, 13.55], [-1.806, -2.314, 13.575], [-9.044, -0.463, 14.356], [-4.422, -2.316, 14.346], [-9.041, -4.182, 14.358], [-4.414, -6.029, 14.349], [-9.064, -7.887, 14.359], [-2.617, -0.466, 15.259], [-7.238, -2.323, 15.287], [-2.622, -4.17, 15.253], [-7.248, -6.032, 15.259], [-11.89, -7.887, 15.258], [-5.488, -0.459, 16.098], [-10.117, -2.322, 16.101], [-5.481, -4.173, 16.091], [-10.127, -6.023, 16.102], [-5.485, -7.881, 16.09], [-8.142, -0.46, 16.884], [-3.497, -2.314, 16.891], [-8.131, -4.186, 16.897], [-3.496, -6.018, 16.892], [-8.134, -7.88, 16.899], [-1.705, -0.461, 17.742], [-6.377, -2.322, 17.725], [-10.991, -4.163, 17.76], [-6.347, -6.028, 17.762], [-11.006, -7.877, 17.748], [-4.555, -0.463, 18.667], [-9.174, -2.326, 18.653], [-4.543, -4.161, 18.665], [-9.186, -6.028, 18.669], [-4.535, -7.878, 18.645]]}}, {"contact_face": "(011)", "contact_strains_percent": [2.2, -2.5], "area_angstrom2": 86.1, "formula": "Cd32Pd57Te33V21", "electron_barrier_eV": 0.28, "hole_barrier_eV": 0.96, "interface_energy_J_per_m2": 0.72, "rough_electron_barriers_at_the_semiconductors_upper_and_lower_faces_from_the_field_in_its_middle_eV": [0.19, 0.38], "k_mesh": [4, 4, 1], "largest_force_eV_per_angstrom": 0.035, "relaxation_settled": true, "thickest_mixed_layer_angstrom": 0.1, "contact_atoms": 78, "contact_atoms_over_3.6_angstrom_from_the_semiconductors": 49, "structure_from_the_learned_potential": {"lattice_angstrom": [[-9.278, 0.0, 0.0], [-4.639, -9.278, 0.0], [2.622, -0.368, 38.636]], "species": ["V", "V", "V", "V", "V", "V", "V", "Pd", "Pd", "Pd", "Pd", "Pd", "Pd", "Pd", "Pd", "Pd", "Pd", "Pd", "Pd", "Pd", "Pd", "Te", "Te", "Te", "Pd", "Te", "Cd", "Cd", "Cd", "Cd", "Te", "Te", "Te", "Te", "Cd", "Cd", "Cd", "Cd", "Te", "Te", "Te", "Te", "Cd", "Cd", "Cd", "Cd", "Te", "Te", "Te", "Te", "Cd", "Cd", "Cd", "Cd", "Te", "Te", "Te", "Te", "Cd", "Cd", "Cd", "Cd", "Te", "Te", "Te", "Te", "Cd", "Cd", "Cd", "Cd", "Te", "Te", "Te", "Te", "Cd", "Cd", "Cd", "Cd", "Te", "Te", "Te", "Te", "Cd", "Cd", "Cd", "Cd", "Te", "Pd", "Pd", "Pd", "Pd", "Pd", "Pd", "Pd", "Pd", "Pd", "Pd", "Pd", "Pd", "Pd", "Pd", "V", "V", "V", "V", "V", "V", "V", "Pd", "Pd", "Pd", "Pd", "Pd", "Pd", "Pd", "Pd", "Pd", "Pd", "Pd", "Pd", "Pd", "Pd", "V", "V", "V", "V", "V", "V", "V", "Pd", "Pd", "Pd", "Pd", "Pd", "Pd", "Pd", "Pd", "Pd", "Pd", "Pd", "Pd", "Pd", "Pd"], "cartesian_positions_angstrom": [[-9.752, -2.274, -15.005], [-5.128, -8.877, -15.011], [-5.118, -0.924, -15.0], [-5.113, -6.236, -14.998], [-9.758, -7.573, -14.991], [-5.131, -3.617, -14.984], [-9.751, -4.899, -14.974], [-2.529, -0.931, -13.931], [-11.802, -6.236, -13.921], [-7.228, -7.557, -13.9], [-7.172, -2.28, -13.882], [-11.849, -8.882, -13.891], [-2.582, -3.6, -13.883], [-7.192, -4.899, -13.835], [-9.353, -3.578, -12.704], [-9.372, -8.881, -12.698], [-4.703, -7.572, -12.706], [-4.709, -2.286, -12.677], [-9.344, -0.933, -12.659], [-4.694, -4.93, -12.617], [-9.407, -6.214, -12.584], [-6.823, -0.985, -11.583], [-2.234, -2.221, -11.547], [-6.904, -6.16, -11.483], [-6.912, -8.845, -11.452], [-11.843, -6.305, -11.324], [-9.37, -4.718, -10.062], [-4.548, -4.436, -9.902], [-4.732, -9.156, -9.919], [-8.984, -9.165, -9.793], [-9.24, -2.35, -8.349], [-4.615, -2.244, -8.159], [-4.675, -6.876, -8.188], [-9.318, -6.884, -8.139], [-7.007, -2.33, -6.563], [-2.214, -2.332, -6.574], [-6.975, -6.957, -6.532], [-11.658, -6.96, -6.532], [-6.959, 0.0, -4.92], [-2.32, 0.0, -4.92], [-6.959, -4.639, -4.92], [-11.598, -4.639, -4.92], [-4.639, -4.639, -3.28], [-9.278, -4.639, -3.28], [0.0, 0.0, -3.28], [-4.639, 0.0, -3.28], [-4.639, -2.32, -1.64], [-9.278, -2.32, -1.64], [-4.639, -6.959, -1.64], [-9.278, -6.959, -1.64], [-11.598, -6.959, 0.0], [-6.959, -6.959, 0.0], [-6.959, -2.32, 0.0], [-2.32, -2.32, 0.0], [-11.598, -4.639, 1.64], [-6.959, -4.639, 1.64], [-6.959, 0.0, 1.64], [-2.32, 0.0, 1.64], [-9.278, -9.278, 3.28], [-4.639, -9.278, 3.28], [-4.639, -4.639, 3.28], [-9.278, -4.639, 3.28], [-9.278, -6.959, 4.92], [-4.639, -6.959, 4.92], [-4.639, -2.32, 4.92], [-9.278, -2.32, 4.92], [-2.315, -2.302, 6.531], [-6.96, -2.258, 6.559], [-11.599, -7.019, 6.557], [-6.954, -6.976, 6.532], [-6.975, -4.637, 8.136], [-2.334, -4.64, 8.136], [-6.921, -9.278, 8.201], [-6.988, 0.001, 8.298], [-4.655, -4.625, 9.732], [-9.294, -4.649, 9.736], [-9.215, -9.278, 9.829], [-4.7, -9.275, 9.975], [-4.663, -2.353, 11.475], [-9.304, -6.925, 11.476], [-9.255, -2.436, 11.512], [-4.622, -6.834, 11.512], [-2.292, -3.192, 13.134], [-6.934, -6.073, 13.141], [-6.897, -1.612, 13.163], [-11.539, -7.661, 13.162], [-6.92, -9.272, 13.43], [-9.023, -7.893, 14.391], [-4.391, -1.339, 14.405], [-4.438, -6.586, 14.437], [-13.648, -9.257, 14.436], [-9.083, -2.647, 14.445], [-4.518, -3.98, 14.528], [-9.156, -5.252, 14.529], [-11.21, -9.257, 15.571], [-6.556, -7.896, 15.654], [-1.922, -1.337, 15.663], [-11.232, -6.609, 15.671], [-6.654, -5.247, 15.688], [-2.016, -3.985, 15.689], [-6.595, -2.625, 15.68], [-8.656, -9.252, 16.701], [-4.049, -5.312, 16.726], [-4.005, -7.926, 16.724], [-8.687, -3.932, 16.729], [-8.644, -1.31, 16.729], [-8.671, -6.631, 16.738], [-4.034, -2.614, 16.742], [-6.016, -3.952, 17.973], [-10.656, -5.285, 17.968], [-6.027, -6.608, 17.956], [-10.663, -7.943, 17.936], [-6.014, -9.255, 17.958], [-6.022, -1.294, 17.941], [-1.386, -2.627, 17.957], [-3.547, -3.953, 19.022], [-8.188, -5.28, 19.025], [-3.552, -6.606, 19.021], [-8.197, -7.932, 19.021], [-12.829, -9.254, 19.025], [-3.554, -1.3, 19.017], [-8.192, -2.627, 19.024], [-10.21, -3.965, 20.198], [-5.564, -5.274, 20.204], [-10.212, -6.616, 20.184], [-5.576, -7.922, 20.19], [-10.22, -9.263, 20.186], [-0.938, -1.31, 20.189], [-5.567, -2.626, 20.195], [-7.582, -3.955, 21.369], [-2.953, -5.28, 21.362], [-7.59, -6.605, 21.369], [-12.235, -7.928, 21.364], [-7.593, -9.258, 21.364], [-7.603, -1.304, 21.363], [-2.963, -2.63, 21.365], [-5.113, -3.958, 22.476], [-9.762, -5.28, 22.439], [-5.123, -6.598, 22.446], [-9.764, -7.935, 22.444], [-5.126, -9.251, 22.442], [-5.133, -1.305, 22.439], [-9.775, -2.633, 22.428]]}, "structure_relaxed_in_r2scan": {"lattice_angstrom": [[-9.278, 0.0, 0.0], [-4.639, -9.278, 0.0], [2.617, -0.373, 38.66]], "species": ["V", "V", "V", "V", "V", "V", "V", "Pd", "Pd", "Pd", "Pd", "Pd", "Pd", "Pd", "Pd", "Pd", "Pd", "Pd", "Pd", "Pd", "Pd", "Te", "Te", "Te", "Pd", "Te", "Cd", "Cd", "Cd", "Cd", "Te", "Te", "Te", "Te", "Cd", "Cd", "Cd", "Cd", "Te", "Te", "Te", "Te", "Cd", "Cd", "Cd", "Cd", "Te", "Te", "Te", "Te", "Cd", "Cd", "Cd", "Cd", "Te", "Te", "Te", "Te", "Cd", "Cd", "Cd", "Cd", "Te", "Te", "Te", "Te", "Cd", "Cd", "Cd", "Cd", "Te", "Te", "Te", "Te", "Cd", "Cd", "Cd", "Cd", "Te", "Te", "Te", "Te", "Cd", "Cd", "Cd", "Cd", "Te", "Pd", "Pd", "Pd", "Pd", "Pd", "Pd", "Pd", "Pd", "Pd", "Pd", "Pd", "Pd", "Pd", "Pd", "V", "V", "V", "V", "V", "V", "V", "Pd", "Pd", "Pd", "Pd", "Pd", "Pd", "Pd", "Pd", "Pd", "Pd", "Pd", "Pd", "Pd", "Pd", "V", "V", "V", "V", "V", "V", "V", "Pd", "Pd", "Pd", "Pd", "Pd", "Pd", "Pd", "Pd", "Pd", "Pd", "Pd", "Pd", "Pd", "Pd"], "cartesian_positions_angstrom": [[-9.774, -2.264, -15.031], [-5.175, -8.863, -15.017], [-5.136, -0.91, -15.021], [-5.137, -6.228, -15.026], [-9.769, -7.575, -14.982], [-5.153, -3.607, -14.995], [-9.77, -4.898, -14.977], [-2.564, -0.93, -13.947], [-11.8, -6.232, -13.927], [-7.267, -7.555, -13.908], [-7.184, -2.278, -13.886], [-11.845, -8.887, -13.888], [-2.584, -3.601, -13.892], [-7.194, -4.897, -13.825], [-9.36, -3.576, -12.701], [-9.394, -8.874, -12.668], [-4.702, -7.551, -12.754], [-4.709, -2.276, -12.706], [-9.341, -0.922, -12.691], [-4.67, -4.917, -12.626], [-9.399, -6.204, -12.58], [-6.808, -1.031, -11.58], [-2.206, -2.185, -11.585], [-6.889, -6.133, -11.491], [-6.902, -8.816, -11.482], [-11.838, -6.31, -11.329], [-9.383, -4.703, -10.08], [-4.536, -4.486, -9.889], [-4.769, -9.15, -9.91], [-8.966, -9.145, -9.82], [-9.221, -2.354, -8.324], [-4.611, -2.252, -8.177], [-4.662, -6.891, -8.146], [-9.32, -6.877, -8.136], [-6.984, -2.33, -6.572], [-2.222, -2.332, -6.593], [-6.987, -6.957, -6.544], [-11.639, -6.962, -6.532], [-6.959, 0.0, -4.92], [-2.32, 0.0, -4.92], [-6.959, -4.639, -4.92], [-11.598, -4.639, -4.92], [-4.639, -4.639, -3.28], [-9.278, -4.639, -3.28], [0.0, 0.0, -3.28], [-4.639, 0.0, -3.28], [-4.639, -2.32, -1.64], [-9.278, -2.32, -1.64], [-4.639, -6.959, -1.64], [-9.278, -6.959, -1.64], [-11.598, -6.959, 0.0], [-6.959, -6.959, 0.0], [-6.959, -2.32, 0.0], [-2.32, -2.32, 0.0], [-11.598, -4.639, 1.64], [-6.959, -4.639, 1.64], [-6.959, 0.0, 1.64], [-2.32, 0.0, 1.64], [-9.278, -9.278, 3.28], [-4.639, -9.278, 3.28], [-4.639, -4.639, 3.28], [-9.278, -4.639, 3.28], [-9.278, -6.959, 4.92], [-4.639, -6.959, 4.92], [-4.639, -2.32, 4.92], [-9.278, -2.32, 4.92], [-2.317, -2.294, 6.536], [-6.962, -2.258, 6.569], [-11.601, -7.014, 6.568], [-6.956, -6.975, 6.537], [-6.992, -4.639, 8.134], [-2.353, -4.629, 8.13], [-6.943, -9.273, 8.203], [-6.999, 0.005, 8.299], [-4.677, -4.609, 9.737], [-9.319, -4.645, 9.738], [-9.23, -9.263, 9.857], [-4.724, -9.267, 9.975], [-4.687, -2.348, 11.472], [-9.331, -6.9, 11.48], [-9.258, -2.431, 11.503], [-4.619, -6.821, 11.498], [-2.296, -3.172, 13.128], [-6.932, -6.073, 13.123], [-6.899, -1.562, 13.176], [-11.545, -7.706, 13.18], [-6.91, -9.252, 13.442], [-9.022, -7.908, 14.429], [-4.377, -1.35, 14.428], [-4.422, -6.586, 14.42], [-13.645, -9.267, 14.439], [-9.052, -2.672, 14.428], [-4.498, -3.987, 14.533], [-9.14, -5.268, 14.529], [-11.187, -9.258, 15.574], [-6.528, -7.891, 15.654], [-1.886, -1.351, 15.644], [-11.207, -6.61, 15.651], [-6.63, -5.245, 15.664], [-1.991, -3.994, 15.67], [-6.561, -2.629, 15.654], [-8.649, -9.262, 16.704], [-4.03, -5.303, 16.732], [-3.976, -7.906, 16.726], [-8.67, -3.946, 16.741], [-8.608, -1.343, 16.725], [-8.631, -6.609, 16.757], [-3.996, -2.641, 16.757], [-6.014, -3.95, 17.97], [-10.652, -5.289, 17.965], [-6.024, -6.61, 17.954], [-10.659, -7.946, 17.937], [-6.015, -9.257, 17.945], [-6.017, -1.298, 17.938], [-1.377, -2.624, 17.953], [-3.537, -3.954, 19.03], [-8.179, -5.287, 19.043], [-3.546, -6.611, 19.028], [-8.187, -7.937, 19.025], [-12.828, -9.26, 19.016], [-3.546, -1.303, 19.022], [-8.182, -2.632, 19.036], [-10.213, -3.961, 20.204], [-5.565, -5.27, 20.213], [-10.208, -6.61, 20.196], [-5.586, -7.922, 20.189], [-10.225, -9.266, 20.187], [-0.943, -1.313, 20.2], [-5.563, -2.63, 20.217], [-7.587, -3.957, 21.38], [-2.964, -5.277, 21.358], [-7.606, -6.608, 21.38], [-12.248, -7.934, 21.356], [-7.614, -9.254, 21.368], [-7.618, -1.302, 21.364], [-2.982, -2.629, 21.366], [-5.124, -3.963, 22.502], [-9.772, -5.285, 22.45], [-5.127, -6.604, 22.451], [-9.787, -7.946, 22.462], [-5.141, -9.253, 22.445], [-5.144, -1.307, 22.451], [-9.781, -2.637, 22.434]]}}, {"contact_face": "(001)", "contact_strains_percent": [-0.7, -6.1], "area_angstrom2": 86.1, "formula": "Cd29Pd71Te32V27", "electron_barrier_eV": 0.39, "hole_barrier_eV": 0.85, "interface_energy_J_per_m2": 0.57, "rough_electron_barriers_at_the_semiconductors_upper_and_lower_faces_from_the_field_in_its_middle_eV": [0.33, 0.46], "k_mesh": [4, 2, 1], "largest_force_eV_per_angstrom": 0.064, "relaxation_settled": true, "thickest_mixed_layer_angstrom": 1.3, "contact_atoms": 98, "contact_atoms_over_3.6_angstrom_from_the_semiconductors": 64, "structure_from_the_learned_potential": {"lattice_angstrom": [[4.639, 4.639, 0.0], [-9.278, 9.278, 0.0], [-4.647, 4.664, 39.744]], "species": ["V", "V", "V", "V", "V", "V", "V", "V", "V", "Pd", "Pd", "Pd", "Pd", "Pd", "Pd", "Pd", "Pd", "Pd", "Pd", "Pd", "Pd", "Pd", "Cd", "Pd", "Pd", "Te", "Te", "Pd", "Pd", "Te", "Te", "Cd", "Cd", "Cd", "Cd", "Te", "Te", "Te", "Te", "Cd", "Cd", "Cd", "Cd", "Te", "Te", "Te", "Te", "Cd", "Cd", "Cd", "Cd", "Te", "Te", "Te", "Te", "Cd", "Cd", "Cd", "Cd", "Te", "Te", "Te", "Te", "Cd", "Cd", "Cd", "Cd", "Te", "Te", "Te", "Te", "Cd", "Cd", "Cd", "Cd", "Te", "Te", "Te", "Te", "Cd", "Cd", "Cd", "Cd", "Pd", "Te", "Te", "Pd", "Te", "Te", "Pd", "Pd", "Pd", "Pd", "Pd", "Pd", "Pd", "Pd", "Pd", "Pd", "Pd", "Pd", "Pd", "Pd", "Pd", "Pd", "V", "V", "V", "V", "V", "V", "V", "V", "V", "Pd", "Pd", "Pd", "Pd", "Pd", "Pd", "Pd", "Pd", "Pd", "Pd", "Pd", "Pd", "Pd", "Pd", "Pd", "Pd", "Pd", "Pd", "V", "V", "V", "V", "V", "V", "V", "V", "V", "Pd", "Pd", "Pd", "Pd", "Pd", "Pd", "Pd", "Pd", "Pd", "Pd", "Pd", "Pd", "Pd", "Pd", "Pd", "Pd", "Pd", "Pd"], "cartesian_positions_angstrom": [[-6.969, 9.234, -15.936], [-6.383, 11.938, -15.885], [-2.899, 11.195, -15.828], [-0.281, 5.637, -15.572], [0.225, 8.176, -15.414], [-0.727, 3.064, -15.495], [-3.954, 6.167, -15.402], [3.484, 5.135, -15.564], [-3.491, 8.751, -15.492], [1.473, 4.025, -14.287], [-5.197, 10.362, -14.362], [-4.149, 12.791, -14.358], [1.108, 1.429, -14.319], [-5.77, 7.787, -14.272], [1.879, 6.631, -14.146], [-1.475, 9.809, -14.176], [-1.888, 7.215, -14.098], [-2.354, 4.597, -14.112], [-0.554, 2.923, -12.786], [-4.096, 6.289, -12.699], [-3.679, 9.047, -12.616], [3.585, 4.852, -12.594], [-0.077, 5.529, -12.568], [0.164, 8.23, -12.507], [-6.961, 9.296, -12.156], [-2.045, 11.287, -11.879], [2.006, 2.671, -11.88], [-4.664, 11.584, -11.894], [-2.252, 4.743, -11.26], [-2.125, 7.429, -11.229], [2.201, 6.74, -11.155], [-8.91, 9.198, -10.196], [-5.044, 9.356, -10.155], [-4.539, 4.736, -9.841], [-0.389, 4.622, -9.377], [-4.627, 11.603, -8.328], [-4.716, 7.094, -8.272], [0.1, 2.124, -8.209], [0.011, 7.068, -8.015], [-2.366, 11.586, -6.579], [2.415, 2.327, -6.564], [-2.203, 2.299, -6.534], [-2.434, 6.975, -6.547], [-6.959, 9.278, -4.92], [2.32, 4.639, -4.92], [-2.32, 4.639, -4.92], [-2.32, 9.278, -4.92], [0.0, 9.278, -3.28], [-4.639, 9.278, -3.28], [4.639, 4.639, -3.28], [0.0, 4.639, -3.28], [-4.639, 6.959, -1.64], [-4.639, 11.598, -1.64], [0.0, 2.32, -1.64], [0.0, 6.959, -1.64], [-2.32, 2.32, 0.0], [-2.32, 6.959, 0.0], [-2.32, 11.598, 0.0], [2.32, 2.32, 0.0], [-2.32, 4.639, 1.64], [-2.32, 9.278, 1.64], [-6.959, 9.278, 1.64], [2.32, 4.639, 1.64], [4.639, 4.639, 3.28], [0.0, 4.639, 3.28], [0.0, 9.278, 3.28], [-4.639, 9.278, 3.28], [0.0, 2.32, 4.92], [0.0, 6.959, 4.92], [-4.639, 6.959, 4.92], [-4.639, 11.598, 4.92], [-2.326, 11.517, 6.576], [2.332, 2.393, 6.577], [2.324, 6.957, 6.526], [-2.32, 6.95, 6.526], [-6.972, 9.274, 8.171], [-2.332, 4.635, 8.185], [2.174, 4.708, 8.228], [-2.196, 9.201, 8.228], [-0.178, 0.279, 9.908], [-4.482, 8.986, 9.905], [-0.24, 4.87, 10.101], [-4.421, 4.401, 10.103], [-6.969, 9.274, 10.949], [-6.647, 11.929, 11.295], [-2.653, 11.254, 11.296], [-0.016, 6.952, 11.88], [2.572, 6.645, 11.815], [-2.606, 7.259, 11.814], [-2.339, 4.631, 12.143], [0.988, 4.395, 12.519], [-1.015, 9.507, 12.518], [-4.475, 12.935, 12.527], [-5.19, 7.601, 12.537], [-4.826, 10.248, 12.526], [0.522, 1.666, 12.531], [-6.971, 9.273, 13.95], [-6.575, 11.894, 14.044], [-2.73, 11.288, 14.045], [3.145, 5.216, 14.126], [-3.174, 8.689, 14.128], [-3.596, 6.096, 14.221], [-1.075, 3.17, 14.219], [-0.5, 5.725, 14.317], [0.47, 8.178, 14.319], [0.712, 1.544, 15.348], [-1.211, 9.778, 15.5], [-5.381, 7.717, 15.348], [1.178, 4.12, 15.496], [-4.901, 10.314, 15.294], [-4.405, 12.865, 15.295], [-1.781, 7.309, 15.781], [1.746, 6.593, 15.779], [-2.338, 4.634, 15.836], [-6.427, 11.833, 16.73], [3.44, 5.103, 16.845], [-0.266, 5.657, 17.058], [-0.718, 3.054, 16.947], [0.235, 8.253, 17.062], [-3.472, 8.801, 16.851], [-3.956, 6.215, 16.954], [-2.876, 11.345, 16.732], [-6.97, 9.269, 16.681], [1.387, 4.101, 18.441], [1.877, 6.681, 18.472], [-1.903, 7.23, 18.477], [-2.333, 4.638, 18.487], [-1.419, 9.805, 18.462], [-4.978, 10.315, 18.455], [-5.547, 7.746, 18.46], [-4.332, 12.858, 18.444], [0.873, 1.515, 18.437], [-0.234, 5.68, 19.81], [0.222, 8.228, 19.817], [-3.463, 8.753, 19.845], [-3.956, 6.168, 19.822], [-2.92, 11.292, 19.861], [-6.41, 11.875, 19.832], [-6.987, 9.262, 19.856], [3.424, 5.149, 19.816], [-0.709, 3.104, 19.806], [1.365, 4.108, 21.176], [1.881, 6.681, 21.169], [-1.869, 7.215, 21.158], [-2.316, 4.629, 21.148], [-1.379, 9.798, 21.19], [-4.998, 10.325, 21.265], [-5.524, 7.746, 21.222], [-4.375, 12.86, 21.243], [0.824, 1.525, 21.191], [-0.256, 5.649, 22.62], [0.258, 8.248, 22.606], [-3.415, 8.79, 22.75], [-3.919, 6.211, 22.69], [-2.842, 11.338, 22.9], [-6.528, 11.855, 22.937], [-7.035, 9.277, 22.924], [3.404, 5.106, 22.831], [-0.716, 3.051, 22.735]]}, "structure_relaxed_in_r2scan": {"lattice_angstrom": [[4.639, 4.639, 0.0], [-9.278, 9.278, 0.0], [-4.649, 4.667, 39.767]], "species": ["V", "V", "V", "V", "V", "V", "V", "V", "V", "Pd", "Pd", "Pd", "Pd", "Pd", "Pd", "Pd", "Pd", "Pd", "Pd", "Pd", "Pd", "Pd", "Cd", "Pd", "Pd", "Te", "Te", "Pd", "Pd", "Te", "Te", "Cd", "Cd", "Cd", "Cd", "Te", "Te", "Te", "Te", "Cd", "Cd", "Cd", "Cd", "Te", "Te", "Te", "Te", "Cd", "Cd", "Cd", "Cd", "Te", "Te", "Te", "Te", "Cd", "Cd", "Cd", "Cd", "Te", "Te", "Te", "Te", "Cd", "Cd", "Cd", "Cd", "Te", "Te", "Te", "Te", "Cd", "Cd", "Cd", "Cd", "Te", "Te", "Te", "Te", "Cd", "Cd", "Cd", "Cd", "Pd", "Te", "Te", "Pd", "Te", "Te", "Pd", "Pd", "Pd", "Pd", "Pd", "Pd", "Pd", "Pd", "Pd", "Pd", "Pd", "Pd", "Pd", "Pd", "Pd", "Pd", "V", "V", "V", "V", "V", "V", "V", "V", "V", "Pd", "Pd", "Pd", "Pd", "Pd", "Pd", "Pd", "Pd", "Pd", "Pd", "Pd", "Pd", "Pd", "Pd", "Pd", "Pd", "Pd", "Pd", "V", "V", "V", "V", "V", "V", "V", "V", "V", "Pd", "Pd", "Pd", "Pd", "Pd", "Pd", "Pd", "Pd", "Pd", "Pd", "Pd", "Pd", "Pd", "Pd", "Pd", "Pd", "Pd", "Pd"], "cartesian_positions_angstrom": [[-6.962, 9.23, -15.939], [-6.401, 11.903, -15.884], [-2.871, 11.225, -15.837], [-0.282, 5.629, -15.598], [0.216, 8.193, -15.406], [-0.736, 3.073, -15.514], [-3.94, 6.154, -15.414], [3.456, 5.106, -15.592], [-3.461, 8.782, -15.507], [1.473, 4.012, -14.288], [-5.196, 10.371, -14.361], [-4.143, 12.781, -14.364], [1.072, 1.417, -14.323], [-5.739, 7.801, -14.275], [1.896, 6.634, -14.126], [-1.474, 9.83, -14.183], [-1.893, 7.231, -14.089], [-2.338, 4.598, -14.115], [-0.543, 2.928, -12.788], [-4.092, 6.297, -12.726], [-3.675, 9.06, -12.628], [3.614, 4.836, -12.617], [-0.104, 5.535, -12.594], [0.157, 8.244, -12.548], [-6.951, 9.299, -12.167], [-2.046, 11.293, -11.902], [2.031, 2.666, -11.924], [-4.653, 11.577, -11.902], [-2.265, 4.72, -11.259], [-2.138, 7.413, -11.252], [2.191, 6.713, -11.219], [-8.888, 9.217, -10.192], [-5.05, 9.32, -10.153], [-4.552, 4.714, -9.85], [-0.355, 4.639, -9.421], [-4.633, 11.597, -8.328], [-4.732, 7.074, -8.241], [0.104, 2.145, -8.192], [0.006, 7.063, -7.987], [-2.386, 11.588, -6.575], [2.42, 2.327, -6.562], [-2.204, 2.302, -6.531], [-2.437, 6.971, -6.547], [-6.959, 9.278, -4.92], [2.32, 4.639, -4.92], [-2.32, 4.639, -4.92], [-2.32, 9.278, -4.92], [0.0, 9.278, -3.28], [-4.639, 9.278, -3.28], [4.639, 4.639, -3.28], [0.0, 4.639, -3.28], [-4.639, 6.959, -1.64], [-4.639, 11.598, -1.64], [0.0, 2.32, -1.64], [0.0, 6.959, -1.64], [-2.32, 2.32, 0.0], [-2.32, 6.959, 0.0], [-2.32, 11.598, 0.0], [2.32, 2.32, 0.0], [-2.32, 4.639, 1.64], [-2.32, 9.278, 1.64], [-6.959, 9.278, 1.64], [2.32, 4.639, 1.64], [4.639, 4.639, 3.28], [0.0, 4.639, 3.28], [0.0, 9.278, 3.28], [-4.639, 9.278, 3.28], [0.0, 2.32, 4.92], [0.0, 6.959, 4.92], [-4.639, 6.959, 4.92], [-4.639, 11.598, 4.92], [-2.33, 11.523, 6.576], [2.33, 2.388, 6.576], [2.323, 6.956, 6.521], [-2.322, 6.954, 6.521], [-6.967, 9.275, 8.131], [-2.328, 4.635, 8.167], [2.178, 4.712, 8.216], [-2.197, 9.198, 8.216], [-0.183, 0.26, 9.92], [-4.482, 9.009, 9.917], [-0.233, 4.889, 10.078], [-4.43, 4.377, 10.073], [-6.973, 9.274, 10.918], [-6.665, 11.929, 11.319], [-2.646, 11.257, 11.315], [-0.013, 6.954, 11.867], [2.571, 6.652, 11.847], [-2.598, 7.252, 11.842], [-2.337, 4.631, 12.173], [0.971, 4.42, 12.51], [-0.999, 9.488, 12.503], [-4.472, 12.946, 12.555], [-5.182, 7.585, 12.527], [-4.838, 10.239, 12.555], [0.513, 1.684, 12.533], [-6.975, 9.274, 13.956], [-6.599, 11.9, 14.023], [-2.709, 11.285, 14.015], [3.131, 5.235, 14.125], [-3.156, 8.668, 14.116], [-3.648, 6.089, 14.214], [-1.022, 3.176, 14.219], [-0.485, 5.728, 14.322], [0.444, 8.177, 14.323], [0.722, 1.536, 15.39], [-1.25, 9.746, 15.54], [-5.387, 7.726, 15.367], [1.215, 4.155, 15.543], [-4.893, 10.307, 15.264], [-4.409, 12.881, 15.276], [-1.812, 7.28, 15.791], [1.768, 6.624, 15.788], [-2.342, 4.633, 15.816], [-6.39, 11.831, 16.719], [3.461, 5.112, 16.85], [-0.266, 5.661, 17.058], [-0.702, 3.063, 16.951], [0.22, 8.252, 17.062], [-3.505, 8.794, 16.845], [-3.986, 6.209, 16.954], [-2.902, 11.345, 16.71], [-6.957, 9.267, 16.673], [1.396, 4.098, 18.436], [1.88, 6.682, 18.469], [-1.924, 7.231, 18.476], [-2.339, 4.638, 18.48], [-1.444, 9.809, 18.469], [-4.976, 10.313, 18.485], [-5.569, 7.747, 18.477], [-4.314, 12.856, 18.462], [0.895, 1.512, 18.433], [-0.229, 5.688, 19.815], [0.213, 8.221, 19.824], [-3.47, 8.762, 19.868], [-3.966, 6.181, 19.832], [-2.927, 11.282, 19.894], [-6.405, 11.889, 19.836], [-6.987, 9.266, 19.878], [3.429, 5.142, 19.809], [-0.699, 3.09, 19.803], [1.372, 4.11, 21.171], [1.896, 6.684, 21.189], [-1.875, 7.209, 21.182], [-2.312, 4.627, 21.166], [-1.381, 9.796, 21.2], [-5.008, 10.328, 21.293], [-5.53, 7.746, 21.239], [-4.384, 12.865, 21.25], [0.823, 1.528, 21.188], [-0.239, 5.65, 22.643], [0.246, 8.242, 22.626], [-3.424, 8.78, 22.77], [-3.94, 6.201, 22.713], [-2.855, 11.337, 22.925], [-6.534, 11.863, 22.96], [-7.045, 9.278, 22.941], [3.418, 5.116, 22.856], [-0.684, 3.058, 22.761]]}}], "notes_on_the_results": {"notes": ["the search could add or remove atoms at the chemical potentials given, as if from a reservoir, and the interface energy includes what that gained; had the two crystals been their only source, with pure elements left over, the same cells would give 0.99 J/m², or less if those elements reacted in turn", "the calculated gap is 0.2 to 0.4 eV narrower than the measured one"]}, "run_times": ["structure search with the learned potential PET-MAD, 4 runs (127 to 159 atoms): 891 to 1,135 s each on 16 vCPUs (AMD EPYC).", "r²SCAN relaxation in our DFT code, 3 runs (127 to 159 atoms): 262 to 296 s each on 16 vCPUs (AMD EPYC, Intel Xeon).", "r²SCAN single point in our DFT code (127 atoms): 547 s on 60 vCPUs (AMD EPYC).", "r²SCAN single point in our DFT code, 2 runs (143 to 159 atoms): 133 to 247 s each on 60 vCPUs (AMD EPYC, Intel Xeon)."]}